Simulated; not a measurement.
{"formula": "GaAlSb2", "space_group": "I-42d", "property": "Seebeck coefficient against doping and temperature", "of": {"carriers": "holes"}, "method": {"name": "Boltzmann equation at a constant relaxation time, on r²SCAN's bands with spin–orbit coupling and without rVV10", "program": "The DFT code and BoltzTraP2 26.3.1", "known_error": "In our tests on 18 doped crystals with gaps under 1 eV in r²SCAN, it missed 76 measured coefficients by 24 μV/K in the median, and nine in ten by under 100."}, "notes": ["BoltzTraP2 interpolated the bands from 408 k-points that symmetry leaves distinct, and misses further points near the edges by about 3 meV.", "Each mass is that of one parabolic band with as many holes and the same conductivity or Seebeck coefficient. Those are of the holes alone, and count the undoped crystal's own among them.", "The values without an axis are for grains of all orientations side by side.", "While one sign of carrier conducts, the coefficient depends on how the relaxation time changes with energy, and not on its length. The second set of values has scattering in proportion to the density of states, which in doped crystals missed measurements by more, nearly always falling short, and sometimes had the wrong sign.", "Doping only moves the Fermi level in the static crystal's bands, which is crude at 10²¹ per cm³. Phonon drag and polarons are left out, and whether the crystal can be so doped or so heated isn't calculated.", "The remaining notes are on the crystal's structure and ground state.", "Without spin–orbit coupling, a narrow gap in r²SCAN+rVV10 of a compound of Sb, Te, Hg or Tl can be too wide as well as too narrow.", "With spin–orbit coupling a gap in r²SCAN+rVV10 is usually too narrow, so it needn't be nearer the real one than the gap without."], "caution": "Some of these results are doubtful; see the notes after them.", "values": {"net_doping_per_cm3": [1e+18, 1e+19, 1e+20, 1e+21], "seebeck_coefficient_microvolt_per_K": {"300 K": [406, 217, 76, 27], "600 K": [507, 312, 142, 54], "900 K": [474, 375, 196, 80]}, "seebeck_coefficient_with_scattering_by_density_of_states_microvolt_per_K": {"300 K": [328, 156, 37, 7], "600 K": [435, 243, 83, 16], "900 K": [454, 299, 124, 27]}, "seebeck_coefficient_by_axis_microvolt_per_K": {"a": {"300 K": [407, 218, 75, 27], "600 K": [507, 312, 142, 54], "900 K": [470, 375, 196, 80]}, "c": {"300 K": [403, 217, 77, 27], "600 K": [507, 313, 143, 54], "900 K": [483, 376, 196, 80]}}, "conductivity_over_relaxation_time_1e18_per_ohm_m_s": {"300 K": [0.085, 0.84, 7.6, 57], "600 K": [0.078, 0.78, 7.2, 56], "900 K": [0.081, 0.72, 6.8, 55]}, "conductivity_over_relaxation_time_by_axis_1e18_per_ohm_m_s": {"a": {"300 K": [0.085, 0.84, 7.6, 57], "600 K": [0.078, 0.78, 7.2, 56], "900 K": [0.081, 0.72, 6.8, 55]}, "c": {"300 K": [0.086, 0.83, 7.6, 57], "600 K": [0.078, 0.77, 7.2, 56], "900 K": [0.081, 0.72, 6.9, 56]}}, "undoped_seebeck_coefficient_microvolt_per_K": {"600 K": -268, "900 K": -187}, "undoped_seebeck_coefficient_with_scattering_by_density_of_states_microvolt_per_K": {"600 K": 74, "900 K": 116}, "undoped_seebeck_coefficient_by_axis_microvolt_per_K": {"a": {"600 K": -287, "900 K": -204}, "c": {"600 K": -226, "900 K": -150}}, "undoped_conductivity_over_relaxation_time_1e18_per_ohm_m_s": {"600 K": 0.001, "900 K": 0.04}, "undoped_conductivity_over_relaxation_time_by_axis_1e18_per_ohm_m_s": {"a": {"600 K": 0.0011, "900 K": 0.041}, "c": {"600 K": 0.00099, "900 K": 0.038}}, "undoped_carriers_of_each_sign_per_cm3": {"600 K": 5100000000000000.0, "900 K": 2.2e+17}, "fermi_level_below_the_valence_band_top_eV": {"300 K": [-0.05, 0.02, 0.15, 0.49], "600 K": [-0.16, -0.04, 0.12, 0.48], "900 K": [-0.3, -0.12, 0.09, 0.46]}, "conductivity_mass_in_electron_masses": {"300 K": [0.33, 0.34, 0.37, 0.49], "600 K": [0.36, 0.36, 0.39, 0.5], "900 K": [0.39, 0.39, 0.41, 0.51]}, "seebeck_mass_in_electron_masses": {"300 K": [0.5, 0.52, 0.56, 0.9], "600 K": [0.56, 0.56, 0.61, 0.91], "900 K": [0.62, 0.62, 0.66, 0.93]}, "highest_power_factor_over_relaxation_time_1e10_W_per_m_K2_s": {"300 K": 4.8, "600 K": 16, "900 K": 35}, "doping_at_that_power_factor_per_cm3": {"300 K": 4e+19, "600 K": 8e+20, "900 K": 1e+21}, "seebeck_coefficient_at_that_power_factor_microvolt_per_K": {"300 K": 129, "600 K": 60, "900 K": 80}, "with_a_coefficient_of_at_least_100_microvolt_per_K": {"highest_power_factor_over_relaxation_time_1e10_W_per_m_K2_s": {"600 K": 16, "900 K": 34}, "doping_at_that_power_factor_per_cm3": {"600 K": 2e+20, "900 K": 6e+20}, "seebeck_coefficient_at_that_power_factor_microvolt_per_K": {"600 K": 100, "900 K": 101}}, "gap_of_these_bands_eV": 0.91}, "structure": {"cell": {"a": 6.141, "c": 12.228}, "sites": [["Ga", "4a", 0, 0, 0], ["Al", "4b", 0, 0, 0.5], ["Sb", "8d", 0.2476, 0.25, 0.125]], "relaxed_in": "r²SCAN+rVV10", "starting_structure": "a calculated one from the Alexandria database"}, "ground_state": {"method": "r²SCAN+rVV10", "program": "dft", "energy_above_hull_meV_per_atom": 3, "magnetic_order": "none"}, "notes_on_the_results": {"notes": ["The undoped crystal's own electrons and holes change the coefficient by 10 μV/K or more up to 10¹⁸ per cm³ at 900 K, and the second set's often at heavier doping and lower temperature too. Those values hang on the gap, and on giving electrons and holes the same relaxation time. r²SCAN usually makes a gap too narrow. HSE06 gives these bands a gap of 1.23 eV.", "The bands have a gap of 0.91 eV, against a gap of 1.12 eV without spin–orbit coupling.", "Within 0.3 eV of their top, the valence bands have maxima at Γ (one valley) and at Γ (one valley, 0.02 eV lower).", "The undoped values hang on the gap, and the coefficient above all on the assumption that electrons and holes have the same relaxation time. At 600 and 900 K the two sets disagree even in its sign, so the bands alone don't settle it. At 600 K they hold only for a perfect crystal, since a real one's defects can outnumber so few carriers. At 300 K the gap is too wide for the sums to give them.", "The highest power factor is sought among the dopings of 10¹⁷ to 10²¹ per cm³ that give the coefficient the carriers' own sign, and leave the Fermi level within 0.5 eV of the gap. At 900 K it is still rising at one of those limits. At 600 and 900 K its coefficient is under 100 μV/K in size, so the carriers' own conduction of heat would leave a poor thermoelectric."]}, "run_times": {"this_property": ["r²SCAN single point, 2 runs (8 atoms): 7 s (36 k-points) and 7 s (200 k-points) on 4 vCPUs (AMD EPYC).", "r²SCAN single point with band energies, 2 runs (8 atoms, 36 k-points): 8 s (bands at 31 k-points) and 10 s (bands at 49 k-points) on 4 vCPUs (AMD EPYC).", "r²SCAN+SOC single point with band energies, 4 runs (8 atoms, 36 k-points): from 12 s (bands at 27 k-points) to 36 s (bands at 110 k-points) on 16 vCPUs (AMD EPYC), summing to 1.9 min.", "BoltzTraP2, band interpolation and Boltzmann transport (8 atoms, 18 bands, 408 irreducible k-points): 12 s on 4 vCPUs (AMD EPYC).", "BoltzTraP2, band interpolation and search for valleys (8 atoms, 18 bands, 408 irreducible k-points): 14 s on 4 vCPUs (AMD EPYC).", "Together these used 34 vCPU-minutes."]}}